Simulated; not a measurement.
{"material": "amorphous Sc₀.₈B₀.₂O₁.₅ on InGaAs₂", "family": "amorphous insulators on silicon, germanium and other cubic channels", "design": {"channel": "InGaAs2", "host": "Sc", "guest": "B", "share": 0.2, "nitrogen": 0}, "what": "one cell of amorphous Sc₀.₈B₀.₂O₁.₅", "formula": "Sc35B9O66", "method": "Quenched from the melt with the learned potential PET-MAD, which also gave the vibrations, and relaxed with its cell in r²SCAN (our DFT code). The gap with vibrations is from one snapshot, so its difference from the gap at rest is noisy. A gap is at Γ. It passes over one filled level for every 20 anions, and up to as many empty ones that are spread over fewer than ten atoms. Our DFT code is version 0.2.0, and VASP is version 6.6.1, in our patched build r10. PET-MAD gives forces in two ways, as the gradient of its energy and by a quicker direct prediction, which needn't agree with it. This cell was quenched with the gradient, and the glasses in the method's own check against measurements with the direct forces. The optical permittivity is from r²SCAN in VASP.", "check_against_measurements": {"summary": "This method failed its check, against internal photoemission from one group on 12 channels and photoemission from seven groups on silicon. Between channels, a change in the insulator's conduction edge over the channel's valence edge was 0.68 eV off (root mean square), where 0.5 was allowed and predicting no change gives 0.70. A change of insulator was 0.69 eV off for electrons, against 0.64, and 0.87 for holes, against 0.92. Without silica, both were about twice as far off as predicting no change. Against internal photoemission, the conduction edges of insulators other than silica lay 0.5 eV too low on silicon, on average, and 0.5 eV too high on germanium. Barriers for holes were 0.7 eV too high on average, and Al₂O₃'s and HfO₂'s on silicon 0.9 to 2.3 eV too high. Nine of the alloy channels weren't compared, SiGe among them. The channel's gap, which the barrier for electrons subtracts, is unchecked, as are the density, the permittivity and the bonds.", "properties": {}}, "caveats": ["By our own rule, a cell is partly crystallised if its cations' strongest Bragg peak is over half a perfect crystal's. Glassy ones have 0.15 to 0.4 of it, and some lie between.", "The hybrid's gaps of these glasses can miss those of real films by about 2 eV either way. Silica's is 9.9 eV against a measured 8.9 (Afanas'ev and Stesmans, 2000)."], "quench_ps": 13.8, "partly_crystallised": false, "density_g_cm3": 3.3, "optical_permittivity_zz": 3.73, "gap_ev": {"r2scan": 4.387, "hse06": 5.566, "dielectric_dependent_pbe0": 6.499, "dielectric_dependent_pbe0_with_vibrations": 6.381}, "cations": {"B": {"anions_around": 3.0, "median_bond_angstrom": 1.372}, "Sc": {"anions_around": 5.971, "median_bond_angstrom": 2.118}}, "largest_force_left_ev_angstrom": 0.041, "structure_from_learned_potential": {"lattice_angstrom": [[11.138, 0.0, 0.0], [0.0, 11.138, 0.0], [0.0, 0.0, 11.138]], "sites_fractional": [["O", 0.9498, 0.9185, 0.4869], ["O", 0.2275, 0.553, 0.6865], ["O", 0.1105, 0.8509, 0.7482], ["Sc", 0.6084, 0.9397, 0.9876], ["O", 0.6062, 0.6093, 0.8642], ["B", 0.6108, 0.9998, 0.2901], ["O", 0.8966, 0.5011, 0.4694], ["O", 0.0919, 0.1305, 0.0619], ["O", 0.8093, 0.7425, 0.5473], ["Sc", 0.5179, 0.6825, 0.5055], ["O", 0.7382, 0.0617, 0.9458], ["B", 0.2277, 0.5535, 0.8092], ["O", 0.6516, 0.4114, 0.0102], ["O", 0.5267, 0.7624, 0.0417], ["Sc", 0.534, 0.267, 0.349], ["O", 0.7469, 0.8109, 0.9728], ["B", 0.0586, 0.1659, 0.7659], ["Sc", 0.4074, 0.8231, 0.1646], ["Sc", 0.5873, 0.5894, 0.0501], ["Sc", 0.9587, 0.3321, 0.3643], ["Sc", 0.745, 0.0781, 0.7662], ["O", 0.1676, 0.1627, 0.8178], ["O", 0.8608, 0.3946, 0.8925], ["Sc", 0.0342, 0.5793, 0.1928], ["O", 0.0382, 0.2103, 0.6511], ["O", 0.3637, 0.0664, 0.5942], ["O", 0.7716, 0.4778, 0.689], ["O", 0.6251, 0.2435, 0.52], ["O", 0.9334, 0.1421, 0.3557], ["O", 0.091, 0.2707, 0.226], ["O", 0.3061, 0.9781, 0.1484], ["Sc", 0.4369, 0.7384, 0.874], ["O", 0.0409, 0.6497, 0.3554], ["O", 0.1174, 0.3733, 0.4541], ["O", 0.4635, 0.7192, 0.3193], ["O", 0.4995, 0.362, 0.8175], ["Sc", 0.8244, 0.4166, 0.0806], ["Sc", 0.2668, 0.5853, 0.0353], ["Sc", 0.4836, 0.3349, 0.0165], ["O", 0.7965, 0.9071, 0.7119], ["Sc", 0.5216, 0.2317, 0.6815], ["O", 0.857, 0.7783, 0.2512], ["O", 0.5494, 0.5171, 0.5769], ["O", 0.7091, 0.2569, 0.7467], ["O", 0.6962, 0.5562, 0.1884], ["Sc", 0.2547, 0.1068, 0.9651], ["O", 0.1404, 0.5484, 0.8937], ["Sc", 0.8852, 0.7666, 0.0759], ["Sc", 0.8893, 0.33, 0.7125], ["O", 0.1701, 0.9439, 0.9338], ["O", 0.6525, 0.4074, 0.3403], ["O", 0.9364, 0.9459, 0.0967], ["O", 0.3231, 0.6701, 0.4692], ["Sc", 0.2544, 0.3387, 0.215], ["B", 0.2656, 0.0176, 0.539], ["O", 0.4298, 0.4984, 0.075], ["Sc", 0.9581, 0.5456, 0.858], ["Sc", 0.1216, 0.8059, 0.4041], ["B", 0.6701, 0.5233, 0.3023], ["O", 0.5711, 0.0671, 0.7168], ["O", 0.5702, 0.9545, 0.1776], ["O", 0.9038, 0.5766, 0.0397], ["Sc", 0.4202, 0.4928, 0.6943], ["Sc", 0.1384, 0.8934, 0.1162], ["O", 0.8951, 0.6986, 0.7975], ["Sc", 0.0614, 0.5255, 0.5458], ["O", 0.0688, 0.73, 0.0943], ["O", 0.5715, 0.8539, 0.545], ["O", 0.262, 0.7633, 0.2823], ["Sc", 0.4699, 0.9287, 0.6743], ["Sc", 0.7193, 0.4585, 0.5234], ["O", 0.9166, 0.2395, 0.1007], ["O", 0.3751, 0.3324, 0.6178], ["B", 0.7435, 0.2068, 0.536], ["O", 0.7841, 0.095, 0.5682], ["O", 0.8305, 0.2943, 0.522], ["O", 0.7164, 0.9683, 0.3435], ["Sc", 0.9879, 0.0918, 0.511], ["B", 0.3458, 0.7131, 0.3565], ["Sc", 0.4408, 0.1002, 0.1548], ["B", 0.1941, 0.8893, 0.8278], ["Sc", 0.2511, 0.2641, 0.5117], ["Sc", 0.9102, 0.0899, 0.9939], ["O", 0.457, 0.0709, 0.9795], ["O", 0.9174, 0.4439, 0.2351], ["O", 0.3173, 0.249, 0.0716], ["Sc", 0.6761, 0.4266, 0.8294], ["Sc", 0.7212, 0.7541, 0.8101], ["O", 0.5329, 0.2577, 0.1708], ["O", 0.6782, 0.6062, 0.3961], ["Sc", 0.2495, 0.7465, 0.6393], ["O", 0.9467, 0.136, 0.8198], ["O", 0.3521, 0.2848, 0.3582], ["O", 0.1918, 0.4989, 0.172], ["O", 0.0083, 0.461, 0.7026], ["B", 0.0363, 0.2155, 0.1321], ["Sc", 0.9048, 0.9591, 0.2834], ["O", 0.3078, 0.7528, 0.027], ["O", 0.3424, 0.5676, 0.859], ["O", 0.4292, 0.7038, 0.6765], ["Sc", 0.7415, 0.9101, 0.5278], ["O", 0.178, 0.093, 0.4939], ["O", 0.5322, 0.0838, 0.3345], ["Sc", 0.8579, 0.6669, 0.3957], ["Sc", 0.9505, 0.8025, 0.6611], ["O", 0.0796, 0.9256, 0.2839], ["O", 0.3132, 0.8651, 0.7899], ["O", 0.5618, 0.8603, 0.8248], ["O", 0.0808, 0.7085, 0.5699], ["O", 0.2524, 0.8944, 0.5275]]}, "structure_after_r2scan": {"lattice_angstrom": [[11.068, 0.362, -0.005], [0.362, 11.088, -0.091], [-0.005, -0.091, 11.195]], "sites_fractional": [["O", 0.9584, 0.9154, 0.485], ["O", 0.2273, 0.5525, 0.6883], ["O", 0.1062, 0.8564, 0.7509], ["Sc", 0.6068, 0.9447, 0.9866], ["O", 0.6054, 0.6127, 0.8655], ["B", 0.6144, 0.9973, 0.289], ["O", 0.8985, 0.4948, 0.4744], ["O", 0.0869, 0.1315, 0.0662], ["O", 0.8182, 0.7443, 0.5363], ["Sc", 0.5155, 0.6839, 0.5077], ["O", 0.7373, 0.0628, 0.9438], ["B", 0.2261, 0.5589, 0.8105], ["O", 0.6509, 0.4129, 0.0116], ["O", 0.5288, 0.7697, 0.0403], ["Sc", 0.5406, 0.2718, 0.3468], ["O", 0.7481, 0.812, 0.9659], ["B", 0.0608, 0.1523, 0.7695], ["Sc", 0.4139, 0.8298, 0.169], ["Sc", 0.5825, 0.5916, 0.0518], ["Sc", 0.9563, 0.335, 0.3657], ["Sc", 0.7475, 0.0768, 0.7666], ["O", 0.1689, 0.1524, 0.8241], ["O", 0.8631, 0.3907, 0.8927], ["Sc", 0.0262, 0.586, 0.1947], ["O", 0.0411, 0.1917, 0.6541], ["O", 0.3523, 0.0686, 0.5828], ["O", 0.7727, 0.4794, 0.6929], ["O", 0.6316, 0.2478, 0.5171], ["O", 0.9273, 0.1368, 0.3492], ["O", 0.0829, 0.2734, 0.2286], ["O", 0.3054, 0.9863, 0.1539], ["Sc", 0.4355, 0.7459, 0.8775], ["O", 0.0459, 0.6369, 0.3655], ["O", 0.1212, 0.365, 0.4529], ["O", 0.4676, 0.7277, 0.3235], ["O", 0.4995, 0.3721, 0.8186], ["Sc", 0.8244, 0.4223, 0.0827], ["Sc", 0.2494, 0.6043, 0.0385], ["Sc", 0.4808, 0.3439, 0.0199], ["O", 0.7898, 0.9029, 0.7096], ["Sc", 0.5305, 0.2433, 0.6799], ["O", 0.8755, 0.7578, 0.2378], ["O", 0.5486, 0.5145, 0.5767], ["O", 0.7123, 0.2588, 0.7427], ["O", 0.6889, 0.5578, 0.1928], ["Sc", 0.2534, 0.1033, 0.9761], ["O", 0.1393, 0.5439, 0.8925], ["Sc", 0.8926, 0.7678, 0.0615], ["Sc", 0.8958, 0.3229, 0.7145], ["O", 0.1604, 0.9447, 0.9397], ["O", 0.6589, 0.4058, 0.3403], ["O", 0.9335, 0.9456, 0.097], ["O", 0.3235, 0.67, 0.4635], ["Sc", 0.2432, 0.3414, 0.2232], ["B", 0.2584, 0.0158, 0.5265], ["O", 0.4261, 0.5114, 0.0719], ["Sc", 0.9586, 0.5372, 0.8548], ["Sc", 0.12, 0.7955, 0.4072], ["B", 0.6692, 0.5222, 0.3053], ["O", 0.5693, 0.0734, 0.714], ["O", 0.5735, 0.9553, 0.1776], ["O", 0.9033, 0.5766, 0.0364], ["Sc", 0.4184, 0.4987, 0.6943], ["Sc", 0.1504, 0.8827, 0.1169], ["O", 0.8981, 0.6948, 0.7927], ["Sc", 0.0653, 0.52, 0.5482], ["O", 0.0827, 0.7189, 0.0821], ["O", 0.5701, 0.8526, 0.5521], ["O", 0.2626, 0.7564, 0.2741], ["Sc", 0.4658, 0.9383, 0.6776], ["Sc", 0.7216, 0.4564, 0.5273], ["O", 0.9065, 0.2437, 0.1074], ["O", 0.3792, 0.3347, 0.6137], ["B", 0.7498, 0.2052, 0.5364], ["O", 0.7886, 0.091, 0.5686], ["O", 0.8382, 0.2875, 0.5254], ["O", 0.7191, 0.9561, 0.3427], ["Sc", 0.9882, 0.089, 0.5047], ["B", 0.3485, 0.7136, 0.3528], ["Sc", 0.4375, 0.1092, 0.162], ["B", 0.1879, 0.8965, 0.8307], ["Sc", 0.263, 0.2524, 0.509], ["Sc", 0.9088, 0.0915, 0.9968], ["O", 0.4518, 0.0673, 0.985], ["O", 0.9113, 0.4575, 0.2417], ["O", 0.3148, 0.2516, 0.0798], ["Sc", 0.6771, 0.4287, 0.8318], ["Sc", 0.7188, 0.7513, 0.8065], ["O", 0.536, 0.2594, 0.1689], ["O", 0.6765, 0.6042, 0.4013], ["Sc", 0.2475, 0.7517, 0.6435], ["O", 0.9477, 0.1294, 0.8228], ["O", 0.3571, 0.2804, 0.3545], ["O", 0.187, 0.5003, 0.1668], ["O", 0.0132, 0.4482, 0.7014], ["B", 0.0283, 0.2172, 0.1369], ["Sc", 0.9071, 0.9566, 0.2807], ["O", 0.3076, 0.7682, 0.0339], ["O", 0.336, 0.5883, 0.8603], ["O", 0.4268, 0.704, 0.676], ["Sc", 0.7371, 0.9093, 0.5272], ["O", 0.1747, 0.0919, 0.4701], ["O", 0.5374, 0.088, 0.3349], ["Sc", 0.8566, 0.6556, 0.3873], ["Sc", 0.9511, 0.8014, 0.661], ["O", 0.0797, 0.9124, 0.2808], ["O", 0.3089, 0.8765, 0.7913], ["O", 0.5571, 0.8637, 0.8242], ["O", 0.0862, 0.705, 0.5741], ["O", 0.2467, 0.8929, 0.5271]]}, "run_times": ["r²SCAN and HSE06 on the channel's crystal in our DFT code (8 atoms): 279 s on 16 vCPUs (AMD EPYC).", "melt and quench of the insulator on the channel with PET-MAD, 10 runs (250 atoms): 962 to 1,588 s each on 16 vCPUs (AMD EPYC).", "r²SCAN relaxation of the stack in our DFT code, 10 runs (250 atoms): 298 to 960 s each on 16 vCPUs (AMD EPYC, Intel Xeon).", "melt, quench and vibrations of the glass with PET-MAD, on its energy's gradient, 6 runs (110 atoms): 3,380 to 3,686 s each on 4 vCPUs (AMD EPYC).", "r²SCAN relaxation of the glass in our DFT code, 6 runs (110 atoms): 105 to 406 s each on 16 vCPUs (AMD EPYC, Intel Xeon).", "levels of the glass in our DFT code, once with HSE06 and twice with dielectric-dependent PBE0, 6 runs (110 atoms): 232 to 527 s each on 16 vCPUs (AMD EPYC, Intel Xeon)."]}